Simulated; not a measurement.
{"formula": "Cs2RbCa2F7", "space_group": "I4/mmm", "property": "spin–orbit splittings at the band edges", "method": {"name": "r²SCAN with spin–orbit coupling", "program": "dft", "known_error": "In our tests on 11 semiconductors with no atom heavier than tellurium, r²SCAN's split-off energies were typically 5% under the measured ones (in Carrier and Wei, arXiv:cond-mat/0403409), while its gaps are usually too narrow, and its spin splittings have had only one test against measurement (Sakano et al., arXiv:1205.3005)."}, "notes": ["The bands, and so the gap, were made self-consistent with spin–orbit coupling, with no atom moved.", "The crystal has an inversion, which with time reversal keeps every level twofold, so no band's spins are split.", "Coordinates of k are in the reciprocal axes of the conventional cell.", "The remaining notes are on the crystal's structure and ground state.", "The gap of a halide in r²SCAN is typically 25 to 35% too narrow, by our tests."], "values": {"r²SCAN_gap_without_the_coupling_eV": 7.13, "r²SCAN_gap_with_the_coupling_eV": 7.12, "valence_top_at": "zone-boundary point k = (0.5, 0.5, 0)", "conduction_bottom_at": "Γ", "valence_spin_splitting_meV": 0, "valence_spin_splitting_coefficient_α_eV_Å": 0, "conduction_spin_splitting_meV": 0, "conduction_spin_splitting_coefficient_α_eV_Å": 0}, "structure": {"cell": {"a": 4.473, "c": 23.731}, "sites": [["Cs", "4e", 0, 0, 0.1862], ["Rb", "2a", 0, 0, 0], ["Ca", "4e", 0, 0, 0.4061], ["F", "2b", 0, 0, 0.5], ["F", "4e", 0, 0, 0.3114], ["F", "8g", 0, 0.5, 0.092]], "relaxed_in": "r²SCAN", "starting_structure": "a calculated one from the Alexandria database"}, "ground_state": {"method": "r²SCAN", "program": "dft", "energy_above_hull_meV_per_atom": 7, "magnetic_order": "none"}, "notes_on_the_results": {"notes": ["Without the coupling, neither edge is a threefold level that lies clear of the other bands, so no split-off energy is given."]}, "run_times": {"this_property": ["r²SCAN+SOC single point with band energies (12 atoms, 49 k-points, with a search for the band edges over many further k-points): 13 s on 16 vCPUs (AMD EPYC)."]}}